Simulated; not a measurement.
{"conductor": "Ir (fcc)", "fault": "intrinsic stacking fault on (1 1 1), with the vector 1/6[1 1 -2]", "series": ["Planar faults in Ir (fcc)", "The intrinsic stacking fault on (1 1 1), with the vector 1/6[1 1 -2], in fcc conductors"], "method_of_the_energies": "Plane-wave PAW DFT in our DFT code, at 0 K, without vibrations or spin–orbit coupling. The periodic cell has 18 atoms, and two faults about 20 Å apart, which an inversion makes alike. r²SCAN relaxed its atoms (to 0.015 eV/Å, on a coarser mesh, and without the program's test for saddles) and its third vector. The energies are single points on a mesh of 1,852 k-points in the whole zone, in 2 layers along the normal, with a Gaussian smearing of 0.15 eV extrapolated to none, and with the search for lower electronic states on. Those in PBEsol and RPBE are on r²SCAN's structures, scaled evenly to each method's own bulk volume. The plane waves fade out smoothly around 570 eV in r²SCAN, 450 eV in PBEsol and 450 eV in RPBE. The fault's energy is the excess over the perfect crystal, on the same k-points in the plane, so that much of their error cancels.", "method_of_the_resistance": "Landauer transmission at zero bias between two semi-infinite perfect crystals, from plane-wave PAW DFT in our DFT code, in r²SCAN, PBEsol, LAK (the meta-GGA of Lebeda, Aschebrock and Kümmel) and PBEsol+SOC (with spin–orbit coupling), all on one structure. The junction's potential comes from a slab of 24 atoms, with about 15 Å or more of each crystal, k-points that span 38 Å or more, a Gaussian smearing of 0.1 eV and no search for lower electronic states. The program then solved that slab again with Fermi–Dirac occupations at 300 K, on k-points that it chose for an error of 2% in the resistance (1444 inequivalent ones in r²SCAN, where the table of runs counts the first run's). Each crystal's potential comes from a bulk run of its own. The plane waves fade out smoothly around 570 eV in r²SCAN, 330 eV in PBEsol, 570 eV in LAK and 330 eV in PBEsol+SOC. The conductance per area, G, is averaged over the electrons' energies at 300 K, with the atoms at rest, and is summed over 1,883 inequivalent k-points in r²SCAN, which the program refined. With G₁ and G₂ the perfect crystals' ballistic conductances, the specific resistance is 1/G − (1/G₁ + 1/G₂)/2, a formula that takes the arriving electrons' directions to be randomised. 1 fΩ m² is 10⁻¹⁵ Ω m². The junction is one fault of the periodic cell, cut midway to the next on each side, and not relaxed again.", "structure_found_by": "The crystal above a plane was moved by the vector. r²SCAN relaxed that from a shaken start, in its smallest repeat. So it's the sharp fault, with no search for a wider or rebuilt one.", "tests": "For four faults in Cu, Ru and NiAl, a cell about 1.5 times as long, on finer meshes, changed the energy by under 1% and the resistance by under 3%. On 15 ordered grain boundaries in 11 conductors, 25 Å of each crystal in the slab changed the resistance by at most 0.5%. As a second code, SIESTA with TBtrans repeated 21 of our smaller general boundaries and faults in PBEsol, on the same structures and by the same formula. Of those, 9 had guests, and all were drawn at random. Our DFT code's whole resistance differed from SIESTA's by a median 0.9%, and by at most 19%.", "lab_check": "This method missed its lab check. Aluminium's coherent twin resisted 9 times as much as in its one measurement, in each of two programs. Stacking faults in Al and Au differed from uncertain measurements by a factor of 1.5 on average. These energies haven't been compared with measurements.", "geometry": {"r²SCAN_lattice_constants_A": [3.845, 3.845, 3.845], "further_slide_as_it_relaxed_A": 0.0}, "energy_J_m2": {"r²SCAN": 0.439, "PBEsol": 0.391, "RPBE": 0.359}, "resistance": {"r²SCAN": {"specific_resistance_fOhm_m2": 0.134, "conductance_per_fOhm_m2": 1.51, "perfect_crystal's_ballistic_conductance_per_fOhm_m2": 1.89, "percent_of_channels_reflected": 20.3, "program's_estimate_of_the_k_sum's_error_in_the_conductance_percent": 1.1}, "PBEsol": {"specific_resistance_fOhm_m2": 0.134, "conductance_per_fOhm_m2": 1.519, "perfect_crystal's_ballistic_conductance_per_fOhm_m2": 1.91, "percent_of_channels_reflected": 20.4, "program's_estimate_of_the_k_sum's_error_in_the_conductance_percent": 1.0}, "LAK": {"specific_resistance_fOhm_m2": 0.137, "conductance_per_fOhm_m2": 1.483, "perfect_crystal's_ballistic_conductance_per_fOhm_m2": 1.86, "percent_of_channels_reflected": 20.4, "program's_estimate_of_the_k_sum's_error_in_the_conductance_percent": 0.8}, "PBEsol+SOC": {"specific_resistance_fOhm_m2": 0.203, "conductance_per_fOhm_m2": 1.325, "perfect_crystal's_ballistic_conductance_per_fOhm_m2": 1.81, "percent_of_channels_reflected": 27.0, "program's_estimate_of_the_k_sum's_error_in_the_conductance_percent": 1.1}}, "its_range_across_methods_as_percent_of_their_mean": 45.3, "resistivity_that_one_such_fault_across_a_line_every_10_nm_would_add_uOhm_cm": {"r²SCAN": 1.34, "PBEsol": 1.34, "LAK": 1.37, "PBEsol+SOC": 2.03}, "copper_by_the_same_methods": {"of": "the same fault", "specific_resistance_fOhm_m2": {"r²SCAN": 0.0536, "PBEsol": 0.0557, "LAK": 0.0543}, "this_one's_over_that": {"r²SCAN": 2.5, "PBEsol": 2.4, "LAK": 2.5}}, "the_fault": {"about": "In r²SCAN, against the perfect crystal with as many atoms. An atom is disturbed if its dozen or so nearest neighbours lie, as a root mean square, over 0.27 Å from their places on either side.", "repeat's_area_A2": 6.4, "excess_volume_A3_per_A2": 0.01, "disturbed_atoms_per_nm2": 31.2, "thickness_of_their_layer_A": 2.2, "change_in_pairs_within_3.28_A_per_nm2": {"Ir–Ir": 0.0}, "shortest_distances_A": {"Ir–Ir": {"here": 2.71, "in_the_bulk": 2.72}}, "roomiest_hole's_distance_to_its_atoms_A": {"here": 1.93, "in_the_bulk": 1.92}}, "structure": {"repeat_in_the_plane_A": [[2.7188, 0.0, 0.0], [1.3594, 2.3546, 0.0]], "lower_crystal": {"fills_the_heights_below_A": -1.11, "vectors_A": [[-1.3594, -2.3546, 0.0], [1.3594, -2.3546, 0.0], [0.0, -1.5697, 2.2199]], "atoms_A": [["Ir", 0.0, 0.0, 0.0]]}, "atoms_between_A": [["Ir", 0.0, 0.0, 0.0], ["Ir", 1.359, 0.784, 2.22], ["Ir", 2.719, 1.569, 4.443], ["Ir", 0.001, -0.001, 6.655], ["Ir", 1.36, 0.784, 8.871], ["Ir", 0.0, -0.001, 11.119], ["Ir", 1.359, 0.784, 13.334], ["Ir", 2.719, 1.57, 15.546], ["Ir", 0.001, 0.002, 17.77], ["Ir", 1.361, 0.788, 19.99]], "upper_crystal": {"fills_the_heights_above_A": 21.099, "vectors_A": [[-1.3594, -2.3546, 0.0], [1.3594, -2.3546, 0.0], [0.0, -1.5697, 2.2199]], "atoms_A": [["Ir", 1.361, 0.788, 19.99]]}}, "run_times": ["r²SCAN relaxation of the bulk, in our DFT code (1 atoms): 6 s on 16 vCPUs (AMD EPYC).", "r²SCAN relaxation of the faulted cell, in our DFT code (18 atoms): 9 s on one H200.", "r²SCAN single points of the grains' perfect crystals, in our DFT code, 2 runs (1 atoms): 8 to 31 s each on one H200.", "r²SCAN single point of the bicrystal, in our DFT code (18 atoms): 27 s on one H200.", "PBEsol relaxation of the bulk, in our DFT code (1 atoms): 6 s on 16 vCPUs (AMD EPYC).", "PBEsol single point of the bicrystal, in our DFT code (18 atoms): 20 s on one H100.", "PBEsol single points of the grains' perfect crystals, in our DFT code (1 atoms): 19 s on one H100.", "RPBE relaxation of the bulk, in our DFT code (1 atoms): 9 s on 16 vCPUs (AMD EPYC).", "RPBE single point of the bicrystal, in our DFT code (18 atoms): 21 s on one H200.", "RPBE single points of the grains' perfect crystals, in our DFT code (1 atoms): 19 s on one H200.", "r²SCAN transmission in our DFT code (24 atoms): 90 s on one H200.", "PBEsol transmission in our DFT code (24 atoms): 56 s on one H100.", "LAK transmission in our DFT code (24 atoms): 110 s on one H200.", "PBEsol+SOC transmission in our DFT code (24 atoms): 98 s on one H200."]}